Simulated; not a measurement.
{"formula": "LaAgOTe", "space_group": "P4/nmm", "property": "self-trapping of a carrier as a small polaron", "of": {"carrier": "electron"}, "method": {"name": "r²SCAN supercell at one k-point, searched from several distortions in PBEsol, with the carrier's self-interaction avoided by taking its energy from an orbital of the distorted, neutral cell and its forces from a run with a twentieth of it", "program": "VASP 6.6.1, with our DFT code for the permittivities", "known_error": "In 34 cases in oxides and halides, of which only three were free holes, it agreed with measurement on whether a carrier traps itself."}, "notes": ["The values leave out spin–orbit coupling.", "The remaining notes are on the crystal's structure and ground state.", "r²SCAN puts Cu's and Ag's filled d levels too high, so such a compound's gap is typically 0.6 to 1.1 eV too narrow, and can close.", "With spin–orbit coupling a gap in r²SCAN is usually too narrow, so it needn't be nearer the real one than the gap without."], "values": {"trapping_energy_eV": 0.0}, "structure": {"origin_choice": 2, "cell": {"a": 4.236, "c": 9.983}, "sites": [["Ag", "2a", 0.75, 0.25, 0], ["La", "2c", 0.25, 0.25, 0.3838], ["O", "2b", 0.75, 0.25, 0.5], ["Te", "2c", 0.25, 0.25, 0.802]], "relaxed_in": "r²SCAN", "starting_structure": "a calculated one, made by putting other elements into a structure from the Materials Project or the Crystallography Open Database and relaxing it with the learned potential PET-OMat"}, "ground_state": {"method": "r²SCAN", "program": "our DFT code", "energy_above_hull_meV_per_atom": 0, "magnetic_order": "none"}, "notes_on_the_results": {"notes": ["The supercell has 48 atoms, and its images lie 9.5 Å apart. In that cell, at one mean-value k-point, away from Γ, VASP relaxed three starting distortions with PBEsol, in which none bound the electron, and then the likeliest of them with r²SCAN. In r²SCAN, at that k-point, the undistorted cell's lowest empty orbital is 51% on La, 29% on Ag, 13% on Te and 7% on O, counting only what lies within spheres about the atoms, which would miss much of it if it is s-like.", "No self-trapped electron was found. From the likeliest starting structure it spread too far to count as localised in both functionals, even when the forces that it exerts on the atoms were artificially increased. So the trapping energy is given as 0. A large polaron, wider than the cell, isn't ruled out.", "A starting distortion around a single atom was calculated for La and Ag, and for no other element. Much of the conduction-band bottom lies on La, whose 4f levels r²SCAN puts too low, so the result is less certain than usual."]}, "run_times": {"this_property": ["Our DFT code, r²SCAN single point (8 atoms, 64 k-points): 4 s on 4 vCPUs (AMD EPYC).", "Our DFT code, r²SCAN DFPT Γ-point phonons, permittivity and Born charges with their ground state (8 atoms, 100 k-points, further k-points of its own for the field's response): 32 s on 16 vCPUs (AMD EPYC).", "pydefect, finite-size charge corrections: 4 s on 4 vCPUs (AMD EPYC)."]}}